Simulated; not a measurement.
{"formula": "MgV2O2F6", "space_group": "P1", "property": "refractive index and optical absorption", "method": {"name": "r²SCAN+U by independent particles, moved to HSE06's gap, without excitons, local fields, phonons or spin–orbit coupling", "program": "dft", "known_error": "We have no test on magnets, and in our tests on 54 other crystals with direct gaps over 1.2 eV, it missed the refractive index measured below the gap by 3% on average."}, "notes": ["The onsets share the error of HSE06's gap. In our tests on seven magnetic oxides of Ti or V, HSE06's gap was 0.9 to 2.2 eV wider than the measured one.", "Coordinates of k are in the reciprocal axes of the conventional cell.", "The remaining notes are on the crystal's structure and ground state.", "In our tests on five chlorides and bromides, the gap in r²SCAN with a U was up to 1.5 eV too narrow. We have tested no fluoride, whose gap may be several eV too narrow.", "r²SCAN+U can choose the wrong magnetic order, or give one to a crystal that really has none.", "A U can give moments to a compound with one d electron that really has none, as it does the metal SrVO₃, and VO₂, whose ions really pair."], "caution": "Some of these results are doubtful; see the notes after them.", "structure": {"cell": {"a": 5.279, "b": 5.279, "c": 5.955, "alpha": 90.31, "beta": 64.75, "gamma": 88.13}, "sites": [["Mg", "1a", 0, 0, 0], ["V", "1a", 0.4322, 0.2797, 0.5536], ["V", "1a", 0.9186, 0.7265, 0.5587], ["O", "1a", 0.2083, 0.4686, 0.5047], ["O", "1a", 0.6855, 0.539, 0.5432], ["F", "1a", 0.1111, 0.8315, 0.2264], ["F", "1a", 0.218, 0.9677, 0.6163], ["F", "1a", 0.2441, 0.2865, 0.9076], ["F", "1a", 0.6629, 0.1695, 0.2228], ["F", "1a", 0.7104, 0.0454, 0.6263], ["F", "1a", 0.826, 0.7271, 0.9045]], "relaxed_in": "r²SCAN+U (U = 1 eV on V)", "starting_structure": "a calculated one from the Materials Project"}, "values": {"refractive_index_at_long_wavelengths": 1.7, "electronic_permittivity": 2.9, "refractive_index_at_589_nm": 1.76, "refractive_index_at_589_nm_by_polarisation": {"nearly perpendicular to the ab plane": 1.54, "at 4° from b": 1.79, "at 6° from a": 1.93}, "birefringence_at_long_wavelengths": 0.318, "birefringence_at_589_nm": 0.39, "abbe_number": 14, "onset_of_direct_absorption_at_1_per_μm_eV": 2.99, "onset_above_band_gap_eV": 0.15, "onset_of_direct_absorption_at_10_per_μm_eV": 3.83, "direct_absorption_at_589_nm_per_μm": 0, "efficiency_of_an_ideal_solar_cell_0.5_μm_thick_by_direct_absorption_percent": 4.1}, "ground_state": {"method": "r²SCAN+U", "program": "dft", "energy_above_hull_meV_per_atom": 63, "magnetic_order": "ferromagnetic", "kind_of_order_is_decided_in_this_method": false}, "notes_on_the_results": {"notes": ["Every transition is moved up by 1.63 eV, which makes the least direct gap 2.87 eV, as in HSE06. The band gap in HSE06 is 2.84 eV, and without phonons nothing is absorbed between the two.", "The transition across r²SCAN+U's least direct gap, at a point near k = (0.01, −0.26, 0.03), is forbidden or nearly so: its Kane energy 2|p|²/m is under 0.01 eV. The first transition at that point whose mean Kane energy is 1 eV or more lies 1.90 eV higher.", "Some polarisation reaches 1 per μm at 2.91 eV, and at 4.03 eV all of them do, a spread of 1.13 eV. The first polarisation lies at 40° from b and the last nearly perpendicular to the ab plane, 86° apart. In between, the strongest absorption falls back to 0.93 per μm, at 2.98 eV.", "Up to 10 eV, the mean ε₂, smoothed, has 6 peaks, of which the lowest in energy and the most prominent are 0.24 at 3.1 eV, 2.7 at 3.9 eV, 1.4 at 4.9 eV and 2.7 at 7.2 eV.", "Sunlight (AM1.5G) offers 2.8 mA/cm² above the band gap of 2.84 eV, of which a film 500 nm thick on a mirror, with no reflection at its front, absorbs 1.8. With only the radiative loss of a perfect absorber with that gap, a film's efficiency would be 4.1%. That is as uncertain as the absorption near the edge.", "The shift exceeds the gap that it corrects, so the strength of the absorption near the edge is uncertain. Where that absorption is strong, the index is uncertain too, even at long wavelengths. In a magnet one shift for all transitions is crude, and those within an ion's own shell, which colour many such crystals, are missing.", "The remaining notes are on the crystal's structure and ground state.", "The magnetic order is undecided, since the lowest states are too close to rank with confidence."]}, "run_times": {"this_property": ["HSE06 single point with band energies (11 atoms, 48 k-points, bands at 9 k-points, spin-polarised): 44 s on 16 vCPUs (AMD EPYC).", "r²SCAN+U single point with independent-particle optics, 2 runs (11 atoms, 384 k-points, spin-polarised): 77 s (1 k-point for the optics, 25 empty bands) and 13 min (43 empty bands) on 16 vCPUs (AMD EPYC).", "Together these used 3.9 vCPU-hours."]}}